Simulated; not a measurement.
{"formula": "BaMnSnSe4", "space_group": "Fdd2", "property": "Mössbauer parameters", "of": {"nucleus": "119Sn"}, "method": {"name": "r²SCAN+rVV10", "program": "dft", "known_error": "In our tests its isomer shifts missed 27 measured ones by 0.12 mm/s on average, and its splittings were typically a quarter off, and too large for tin(II)."}, "notes": ["The parameters are for atoms at rest. Velocities are for the γ ray of 23.87 keV. The splitting has the sign of eQVzz, for the excited level's tabulated quadrupole moment Q of −132 mb (Stone, IAEA, INDC(NDS)-0833, 2021). A site's number counts its element's sites in the structure's order.", "The hyperfine field rests on the calculated magnetic order, leaves out its orbital and dipolar parts, and isn't given as a value. At Sb in Pd₂MnSb it was 15% too large (Phys. Rev. C 13, OSTI 7362589).", "The isomer shift is against CaSnO₃ or SnO₂, from the density at the nucleus by a straight line that is fitted to the measured shifts of 27 sites. How well it ranks similar crystals hasn't been tested.", "Spin–orbit coupling is left out, which can move the gradients at and beside Sn. In our tests it moved some heavy elements' by next to nothing, and Bi's in Bi₂Se₃ by over half.", "The gradients are those of the magnetic state, whose order, uneven filling of the orbitals or slight distortion can give a site a gradient or an asymmetry that the structure's symmetry forbids.", "The remaining notes are on the crystal's structure and ground state.", "Without a U, the gap in r²SCAN+rVV10 of a compound with moments on an open d shell can be several times too narrow.", "r²SCAN+rVV10 can choose the wrong magnetic order, or give one to a crystal that really has none."], "values": {"sites": {"Sn1": {"isomer_shift_mm_per_s": 1.57, "quadrupole_splitting_mm_per_s": 0.37, "Vzz_1e21_V_per_m2": -4.39, "asymmetry": 0.37, "Vzz_axis": "at 15° to its shortest bond (to Se)", "contact_hyperfine_field_T": null}, "Sn2": {"isomer_shift_mm_per_s": 1.58, "quadrupole_splitting_mm_per_s": 0.33, "Vzz_1e21_V_per_m2": -3.79, "asymmetry": 0.48, "Vzz_axis": "at 23° to its shortest bond (to Se)", "contact_hyperfine_field_T": null}}, "mean_isomer_shift_mm_per_s": 1.57}, "structure": {"cell": {"a": 22.345, "b": 22.747, "c": 13.416}, "sites": [["Ba", "8a", 0, 0, 0], ["Ba", "8a", 0, 0, 0.4985], ["Ba", "16b", 0.0009, 0.2479, 0.9989], ["Mn", "16b", 0.0732, 0.3743, 0.288], ["Mn", "16b", 0.1126, 0.3762, 0.7525], ["Sn", "16b", 0.0692, 0.1252, 0.2073], ["Sn", "16b", 0.1148, 0.1246, 0.7487], ["Se", "16b", 0.0301, 0.1236, 0.8723], ["Se", "16b", 0.033, 0.3756, 0.6219], ["Se", "16b", 0.0418, 0.3743, 0.1086], ["Se", "16b", 0.044, 0.1264, 0.3902], ["Se", "16b", 0.1234, 0.2108, 0.6283], ["Se", "16b", 0.1238, 0.0388, 0.1286], ["Se", "16b", 0.1244, 0.0401, 0.625], ["Se", "16b", 0.1243, 0.2105, 0.126]], "relaxed_in": "r²SCAN+rVV10", "starting_structure": "a measured one from the Crystallography Open Database"}, "ground_state": {"method": "r²SCAN+rVV10", "program": "dft", "energy_above_hull_meV_per_atom": 0, "magnetic_order": "antiferromagnetic"}, "notes_on_the_results": {"notes": ["At Sn1 the calculation gives a contact hyperfine field of size 9.5 T.", "At Sn2 the calculation gives a contact hyperfine field of size 7.3 T.", "By Löwdin's projections, Sn1's valence shell holds 1.25 s and 2.07 p electrons, of which the p orbital along the axis of Vzz holds 0.71 electrons, and the two across it 0.68 each on average; Sn2's valence shell holds 1.25 s and 2.06 p electrons, of which the p orbital along the axis of Vzz holds 0.70 electrons, and the two across it 0.68 each on average. These counts move charge from anions to cations, so they compare only between sites with like neighbours, and to about 0.03 electron. In our tests an imbalance of under 0.2 electron followed the gradient poorly. In a few test crystals an s electron was worth about +3.6 mm/s of shift, and a p electron −0.4."]}, "run_times": {"this_property": ["r²SCAN+rVV10 single point with electric field gradients (56 atoms, 3×3×3 k-mesh, spin-polarised): 12 min on 16 vCPUs (AMD EPYC).", "r²SCAN+rVV10 single point (56 atoms, 3×3×3 k-mesh, spin-polarised): 14 min on 16 vCPUs (AMD EPYC).", "Together these used 6.9 vCPU-hours."]}}